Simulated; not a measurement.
{"property": "XPS core-level shifts at a defect", "host": "wurtzite AlN", "formula": "AlN", "space_group": "P6_3mc", "defect": "O on a site of N next to Y on a site of Al", "symbol": "O_N–Y_Al(+1)", "charge": 1, "series": ["Core-level shifts of O in wurtzite AlN", "Core-level shifts of Y in wurtzite AlN", "Core-level shifts of the host's atoms around a guest on a site of N next to Y on a site of Al in wurtzite AlN"], "method": "Every value is calculated by DFT, and not measured, in the plane-wave PAW program VASP 6.6.1. The cell has 160 sites, on a lattice from r²SCAN in our DFT code, with one mean-value k-point, a cutoff of 410 eV and the PAW files Al_GW, N, O and Y_sv. The start is the lowest state of this charge in an earlier search of many sites, shapes and spins, in r²SCAN and HSE06. Its relaxation is in the meta-GGA r²SCAN, as a closed shell. That state's bonds, charges and core levels are used to choose at most three atoms, within 5.5 Å of the defect. On that structure, r²SCAN, the screened hybrid HSE06 and the GGA PBEsol give each one's binding energy as the difference of two total energies (ΔSCF), without and with a whole core hole. Its electron leaves the cell, the valence electrons relax, and the atoms and the other core electrons are held. The hole has no spin, and there is no spin–orbit coupling. Such an energy holds a constant of the PAW file, so only its shift is given, from a reference in the same supercell. Our own code aligns each cell with the perfect one by its far atoms' core levels, and takes out the potential of a charged defect's images, as Kumagai and Oba's point charges (Phys. Rev. B 89, 195205) in the crystal's calculated static permittivity. Bader charges are from critic2, with the smooth valence density summed in the whole density's basins, so they can differ from all-electron ones. The warm-ups start from neutral atoms' density, which in a charged cell draws a harmless warning from VASP's mixer (BRMIX).", "definitions": "A positive shift is to a higher binding energy. It's that between two peaks of one sample, with one Fermi level, in the limit of few defects. A defect that moves the Fermi level also moves all the peaks together, which isn't counted. A charged defect's own potential is counted, with no screening by free carriers or by a nearby defect of the other sign. The initial-state part is from the Kohn–Sham core level in the ground state, and the screening part is the rest, which is negative where the electrons screen the hole better than at the reference. The final state is the one that an SCF with a closed shell reached, and there are no satellites, widths or intensities. Few atoms lie beside a dilute defect, so a shift doesn't show that its peak could be seen. A small v is a vacancy.", "lab_check": "This method missed its lab check, whose mark was a mean miss of 25%. On 36 shifts of a host's atom with one or two known bonds changed, r²SCAN's mean miss was 0.63 eV, or 56% of the measured shifts' mean size (59% in HSE06 and 52% in PBEsol). Of the 34 that were measured at 0.3 eV or more, it gave 33 the right sign and 1 almost no shift, but it gave the smaller shift of Si–H in silicon the wrong sign. All are lines of O, C, Si, Ge or As, so no metal's line was checked, and none was measured at a lone defect in a bulk crystal. They are of the same bond at a surface, at an interface or in a film, where its strain, screening and charge differ. Our shift was too large in 13 of the 14 where our defect was charged (mostly O–H), and too small in 15 of the 22 where it was neutral. On 6 shifts between two forms of a guest, mostly in heavily doped or implanted samples, r²SCAN's mean miss was 2.55 eV (89%), with every sign right. Most of that miss is from two shifts in SiO₂ between forms of opposite charge, which it made about 2.5 times too large.", "known_error": "In our tests in r²SCAN, a cell about twice as large moved 35 shifts at 16 charged defects by a mean 0.02 eV (1.5% of their mean size) and at most 0.08, and 12 shifts at 6 neutral ones by a mean 0.04 eV (6%) and at most 0.15, at a deep defect in silicon. A cutoff of 600 eV with harder PAW files for the light elements moved 20 shifts by a mean 0.01 eV (0.7%). Like atoms' core levels in the perfect cells differ by up to 0.04 eV, and mostly by under 0.01, so a shift of under 0.1 eV means little. Searching 61 defects again, with three times the random moves, found a lower state at 7 of their 183 stable charges (4%).", "lines": [{"line": "O 1s", "atom": "O1", "which": "the defect's own O", "neighbours_in_r²SCAN": "3 Al at 1.89 to 1.92 Å and 1 Y at 2.19 Å", "Bader_charge_in_r²SCAN_e": -1.68, "against": "the line of O_N(+1) in the same crystal", "shift_eV": {"r²SCAN": -0.41, "HSE06": -0.37, "PBEsol": -0.37}, "agreement_between_methods": "The three methods agree on the sign. They span 0.04 eV, or 10% of their mean size.", "parts_in_r²SCAN_eV": {"initial_state": -0.48, "screening": 0.07}, "alignment_and_images_included_in_r²SCAN_eV": 0.02, "reference_sites_in_r²SCAN": [{"neighbours": "4 Al at 1.95 to 1.98 Å", "Bader_charge_e": -1.74}]}, {"line": "Y 3d", "atom": "Y2", "which": "the defect's own Y", "neighbours_in_r²SCAN": "4 N at 2.14 to 2.87 Å and 1 O at 2.19 Å", "Bader_charge_in_r²SCAN_e": 1.98, "against": "the line of Y_Al(0) in the same crystal", "shift_eV": {"r²SCAN": 1.11, "HSE06": 1.12, "PBEsol": 1.06}, "agreement_between_methods": "The three methods agree on the sign. They span 0.06 eV, or 5% of their mean size.", "parts_in_r²SCAN_eV": {"initial_state": 1.08, "screening": 0.03}, "alignment_and_images_included_in_r²SCAN_eV": 0.4, "reference_sites_in_r²SCAN": [{"neighbours": "5 N at 2.16 to 2.92 Å", "Bader_charge_e": 1.95}]}, {"line": "N 1s", "atom": "N8", "which": "the N whose bonds the defect changes most, or one of several such, which is on or near a site of its own, 2.2 Å from the nearest part of the defect", "neighbours_in_r²SCAN": "3 Al at 1.87 to 1.88 Å and 1 Y at 2.19 Å", "Bader_charge_in_r²SCAN_e": -2.28, "against": "the line of N in the perfect crystal", "shift_eV": {"r²SCAN": 0.07, "HSE06": 0.08, "PBEsol": 0.1}, "agreement_between_methods": "The three methods agree that it's within 0.1 eV of zero. They span 0.03 eV.", "parts_in_r²SCAN_eV": {"initial_state": 0.21, "screening": -0.14}, "alignment_and_images_included_in_r²SCAN_eV": 0.43, "reference_sites_in_r²SCAN": [{"neighbours": "4 Al at 1.89 to 1.90 Å", "Bader_charge_e": -2.4}]}], "structure_in_r²SCAN": {"shape": "One O lies 0.38 Å from a 4-fold site of N, with 3 Al at 1.89 to 1.92 Å and 1 Y at 2.19 Å. One Y lies on a 4-fold site of Al, with 4 N at 2.14 to 2.87 Å and 1 O at 2.19 Å. Those two atoms are 2.19 Å apart.", "largest_force_eV_per_Å": 0.03, "nearest_and_most_shifted_atoms": {"columns": "atom, x, y and z (Å from the defect's middle), Bader charge (e), and initial-state shift (eV; Al 2p, N 1s, O 1s and Y 3d) from its own site in the perfect crystal, or for one of the defect's own atoms from its reference", "rows": ["O1 -0.907 -0.528 -0.318 -1.68 -0.48", "Y2 0.908 0.528 0.318 +1.98 +1.08", "Al3 -2.280 0.549 0.410 +2.40 +1.01", "Al4 -0.669 -2.259 0.408 +2.40 +1.02", "Al5 -0.677 -0.394 -2.220 +2.40 +1.06", "N6 2.715 -0.463 -0.255 -2.26 +0.06", "N7 0.964 2.591 -0.255 -2.26 +0.05", "N8 0.956 0.550 2.504 -2.28 +0.21", "N9 -3.749 -0.368 -0.193 -2.39 +0.45", "N10 -2.202 -3.076 -0.187 -2.39 +0.46", "N11 0.933 0.539 -2.548 -2.39 +1.11", "N12 -0.614 -2.177 -2.681 -2.40 +0.55", "N13 -2.187 0.554 -2.683 -2.40 +0.54", "N14 -0.604 -2.118 2.279 -2.39 +0.71", "N15 -2.132 0.534 2.281 -2.40 +0.71", "Al16 0.957 2.426 -2.117 +2.40 +0.41", "N17 0.942 -2.997 -0.186 -2.40 +0.75", "N18 -2.119 2.316 -0.183 -2.40 +0.76", "Al19 0.957 0.551 -4.532 +2.40 +0.71"]}, "references": {"O_N(+1)": "One O lies on a 4-fold site of N, with 4 Al at 1.95 to 1.98 Å.", "Y_Al(0)": "One Y lies on a 4-fold site of Al, with 5 N at 2.16 to 2.92 Å."}, "primitive_cell_Å": ["3.1071 0.0000 0.0000", "-1.5536 2.6908 0.0000", "0.0000 0.0000 4.9789"], "supercell_matrix": [[-4, 0, 0], [1, -2, 2], [2, 5, 0]], "nearest_image_Å": 12.4}, "run_times": ["r²SCAN relaxation in VASP, with core levels and a triplet's single point, 3 runs (160 atoms): 496 to 799 s each on 16 vCPUs (AMD EPYC, Intel Xeon).", "r²SCAN relaxation of the perfect cell in VASP, with core levels (160 atoms): 205 s on 16 vCPUs (AMD EPYC).", "r²SCAN single point in VASP, and its Bader charges in critic2, 4 runs (160 atoms): 228 to 300 s each on 16 vCPUs (AMD EPYC, Intel Xeon).", "r²SCAN single points without a core hole and with each, in VASP, from a semilocal warm-up, 4 runs (160 atoms): 313 to 2,299 s each on 16 vCPUs (AMD EPYC, Intel Xeon).", "HSE06 single point without a core hole, in VASP, from a semilocal warm-up, 4 runs (160 atoms): 359 to 627 s each on 16 vCPUs (AMD EPYC, Intel Xeon).", "HSE06 single point with a core hole, in VASP, from a semilocal warm-up, 6 runs (160 atoms): 395 to 910 s each on 16 vCPUs (AMD EPYC, Intel Xeon).", "PBEsol single points without a core hole and with each, in VASP, from a semilocal warm-up, 4 runs (160 atoms): 100 to 412 s each on 16 vCPUs (AMD EPYC, Intel Xeon).", "PBEsol single point without a core hole, in VASP, from a semilocal warm-up (160 atoms): 59 s on 16 vCPUs (Intel Xeon)."]}